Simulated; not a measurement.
{"formula": "KCaPSe4", "space_group": "P2_1/m", "property": "spin–orbit splittings at the band edges", "method": {"name": "r²SCAN with spin–orbit coupling", "program": "dft", "known_error": "In our tests on 11 semiconductors with no atom heavier than tellurium, r²SCAN's split-off energies were typically 5% under the measured ones (in Carrier and Wei, arXiv:cond-mat/0403409), while its gaps are usually too narrow, and its spin splittings have had only one test against measurement (Sakano et al., arXiv:1205.3005)."}, "notes": ["The bands, and so the gap, were made self-consistent with spin–orbit coupling, with no atom moved.", "The crystal has an inversion, which with time reversal keeps every level twofold, so no band's spins are split.", "Coordinates of k are in the reciprocal axes of the conventional cell.", "The remaining notes are on the crystal's structure and ground state.", "The gap in r²SCAN+rVV10 is typically 20 to 30% too narrow, by our tests."], "structure": {"cell": {"a": 6.74, "b": 6.91, "c": 8.762, "beta": 107.46}, "sites": [["K", "2e", 0.2602, 0.25, 0.0642], ["Ca", "2e", 0.2359, 0.25, 0.5528], ["P", "2e", 0.7912, 0.25, 0.6844], ["Se", "2e", 0.5979, 0.25, 0.8463], ["Se", "2e", 0.6028, 0.25, 0.4313], ["Se", "4f", 0.0025, 0.5017, 0.7288]], "relaxed_in": "r²SCAN+rVV10", "starting_structure": "a calculated one from the Alexandria database"}, "values": {"r²SCAN_gap_without_the_coupling_eV": 1.91, "r²SCAN_gap_with_the_coupling_eV": 1.9, "valence_top_at": "Γ", "conduction_bottom_at": "zone-boundary point k = (0.5, 0, 0)", "valence_spin_splitting_meV": 0, "valence_spin_splitting_coefficient_α_eV_Å": 0, "conduction_spin_splitting_meV": 0, "conduction_spin_splitting_coefficient_α_eV_Å": 0}, "ground_state": {"method": "r²SCAN+rVV10", "program": "dft", "energy_above_hull_meV_per_atom": 3, "magnetic_order": "none"}, "notes_on_the_results": {"notes": ["Without the coupling, the valence edge at Γ has three levels within 251 meV. With it, the second pair of levels there lies 238 meV lower than the first, and the third 247 meV lower. The closest fit to one threefold level has a split-off energy of under 1 meV. That doesn't count as a value, since unrelated levels can fit so small an energy by chance.", "Without the coupling, the conduction edge isn't a threefold level that lies clear of the other bands, so it gets no split-off energy."]}, "run_times": {"this_property": ["r²SCAN single point, 2 runs (14 atoms): 12 s (24 k-points) and 26 s (96 k-points) on 4 vCPUs (Intel Xeon).", "r²SCAN single point with band energies (14 atoms, 24 k-points, bands at 84 k-points): 11 s on 16 vCPUs (AMD EPYC).", "r²SCAN single point with band energies, 2 runs (14 atoms, 24 k-points): 14 s (bands at 10 k-points) and 24 s (bands at 32 k-points) on 4 vCPUs (Intel Xeon).", "r²SCAN+SOC single point with band energies (14 atoms, 24 k-points, with a search for the band edges over many further k-points): 19 s on 16 vCPUs (Intel Xeon).", "Together these used 13 vCPU-minutes."]}}